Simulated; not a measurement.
{"formula": "CaMnSn2Br8", "space_group": "P2/m", "property": "magnetic ground state among collinear orders", "method": {"name": "r²SCAN+U+rVV10 (U = 1.7 eV on Mn)", "program": "dft", "known_error": "On oxides and halides with a U in our tests, it told rightly whether a magnet has a net moment or is an antiferromagnet in 158 of 184, missed measured ordered moments by 0.3 μB on average, and gave an order to 10 of 11 that really have none. Its competing phases and elements may have used any of our builds. Put on one zero, their energies agreed within 0.13 meV per atom in nine of ten, but about one magnetic run in fifty ended in another state."}, "notes": ["The moments are spins alone, and a site's is that within a sphere whose radius is about 0.4 of its atom's shortest bond.", "The values with spin–orbit coupling rest on a further run, with no atom moved and the spins started along c. All the others leave it out.", "In our tests on five chlorides and bromides, the gap in r²SCAN with a U was up to 1.5 eV too narrow."], "caution": "Some of these results are doubtful; see the notes after them.", "structure": {"cell": {"a": 6.514, "b": 8.42, "c": 6.931, "beta": 90.32}, "sites": [["Ca", "1a", 0, 0, 0], ["Mn", "1b", 0, 0.5, 0], ["Sn", "2l", 0.5, 0.2584, 0.5], ["Br", "2m", 0.2447, 0, 0.6551], ["Br", "2n", 0.2263, 0.5, 0.6733], ["Br", "4o", 0.2387, 0.2652, 0.1444]], "relaxed_in": "r²SCAN+U+rVV10 (U = 1.7 eV on Mn)", "starting_structure": "a calculated one from the Alexandria database"}, "values": {"magnetic_order": "antiferromagnetic", "kind_of_order_is_decided_in_this_method": true, "net_moment_μB_per_formula_unit": 0.0, "site_moments_μB": {"Mn": [4.57, -4.57]}, "with_spin_orbit": {"sizes_of_spin_moments_μB": {"Mn": 4.57}}, "without_it_on_the_same_k_points": {"sizes_of_spin_moments_μB": {"Mn": 4.57}}, "list_of_orders": [{"order": "the ground state's order (spins opposed in all of the Mn–Mn pairs at 6.51 Å, none at 6.93 Å and all at 8.42 Å)", "energy_meV_per_magnetic_atom": -1.4}, {"order": "spins opposed in all of the Mn–Mn pairs at 6.51 Å, none at 6.93 Å and none at 8.42 Å", "energy_meV_per_magnetic_atom": -1.2}, {"order": "spins opposed in none of the Mn–Mn pairs at 6.51 Å, all at 6.93 Å and all at 8.42 Å", "energy_meV_per_magnetic_atom": -1.2}, {"order": "spins opposed in all of the Mn–Mn pairs at 6.51 Å, all at 6.93 Å and all at 8.42 Å", "energy_meV_per_magnetic_atom": -1.1}, {"order": "parallel spins", "energy_meV_per_magnetic_atom": 0}]}, "ground_state": {"method": "r²SCAN+U+rVV10", "program": "dft", "energy_above_hull_meV_per_atom": 52}, "notes_on_the_results": {"notes": ["By their coarse meshes of k-points, the list's energies can be several meV off.", "Spins are opposed in all of the Mn–Mn pairs at 6.51 Å and in none at 6.93 Å. The spins form alternating (110) layers, 5.2 Å apart. With its spins parallel, the net moment is 5.00 μB per formula unit, which counts the spin outside the spheres too.", "This is the lowest state found from eight collinear starts. The list's distances and energies, per Mn, are from rougher runs with fewer k-points, on the structure relaxed from parallel spins. With the full k-points, and relaxed only where that promised a gain, this state lies 1.3 meV per Mn below parallel spins. Relaxing this order promised next to no gain, so its structure is the one to which the parallel start relaxed. The list leaves out further states, from −1.0 up."]}}